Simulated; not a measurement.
{"formula": "TaNiS3", "space_group": "P2_1/m", "property": "relaxed structure and formation energy", "method": {"name": "r²SCAN+rVV10", "program": "dft", "known_error": "On layered crystals in our tests, it missed measured formation enthalpies by 0.08 eV per atom and volumes by 1.9% on average. Its competing phases and elements may have used any of our builds. Put on one zero, their energies agreed within 0.13 meV per atom in nine of ten, but about one magnetic run in fifty ended in another state."}, "notes": ["A learned potential took the relaxation's first steps, and DFT finished it. No distortion of lower symmetry was looked for, except any that an order of spins or orbitals brings, so the crystal may be unstable against one.", "The values with spin–orbit coupling rest on a further run, with no atom moved. All the others leave it out.", "The hull is built from a list of measured and predicted phases of these elements, in the same method. Most of those were relaxed by a learned potential and then loosely by DFT, which in a few left the potential's cell as it was.", "In our tests the cohesive energies of 22 transition metals missed by 0.4 eV per atom on average, and a compound carries its elements' errors in proportion.", "The states at the Fermi level are averaged over about 0.1 eV.", "A label such as S1 counts that element's sites, in the structure's order.", "The formation energy is relative to ferromagnetic fcc Ni, bcc Ta and orthorhombic S₈.", "Our list of phases has no other structure of this formula, so none was compared."], "values": {"formation_energy_eV_per_atom": -0.859, "energy_above_hull_meV_per_atom": 105, "cohesive_energy_eV_per_atom": 5.36, "band_gap_eV": 0.0, "states_at_fermi_level_per_eV_per_atom": 0.43, "unenhanced_sommerfeld_coefficient_mJ_per_K2_per_mol_of_atoms": 1.02, "density_g_per_cm3": 5.9, "volume_Å3_per_atom": 18.9, "magnetic_order": "none", "formation_energy_with_spin_orbit_eV_per_atom": -0.856, "band_gap_with_spin_orbit_eV": 0.0, "states_at_fermi_level_with_spin_orbit_per_eV_per_atom": 0.43, "dimensions_of_bonding": 2, "is_polar": false, "nearest_neighbours_Å": {"Ni–S": 2.17, "Ta–S": 2.33}, "neighbours": {"Ni": "4 S (2 at 2.17, 1 at 2.21 and 1 at 2.27 Å) and 2 Ta at 2.73 Å [NiS₄ tetrahedron, angles 102 to 115°]", "Ta": "6 S (5 at 2.33 to 2.46 and 1 at 2.83 Å) and 2 Ni at 2.73 Å [TaS₆ octahedron, uneven bonds, angles 80 to 101°]", "S1": "1 Ni at 2.27 Å and 3 Ta (2 at 2.46 and 1 at 2.83 Å)", "S2": "2 Ni at 2.17 Å and 1 Ta at 2.33 Å", "S3": "1 Ni at 2.21 Å and 2 Ta at 2.43 Å"}, "shortest_distances_of_other_pairs_Å": {"Ni–Ni": 3.36, "Ta–Ta": 3.36}, "lowest_mixture_of_other_formulas": [{"formula": "Ta2Ni3S8", "space_group": "Pbam", "share_of_atoms": 0.52, "formation_energy_eV_per_atom": -0.875, "structure_is_from": "the Materials Project"}, {"formula": "NiTa3S6", "space_group": "P6_322", "share_of_atoms": 0.4, "formation_energy_eV_per_atom": -1.174, "structure_is_by_analogy": true}, {"formula": "NiS", "space_group": "P6_3/mmc", "share_of_atoms": 0.08, "formation_energy_eV_per_atom": -0.506}], "energy_above_that_mixture_meV_per_atom": 105}, "structure": {"cell": {"a": 5.818, "b": 3.358, "c": 9.8, "beta": 99.18}, "sites": [["Ni", "2e", 0.1744, 0.25, 0.2622], ["Ta", "2e", 0.4948, 0.25, 0.8107], ["S", "2e", 0.2699, 0.25, 0.0466], ["S", "2e", 0.6753, 0.25, 0.6153], ["S", "2e", 0.7972, 0.25, 0.269]], "relaxed_in": "r²SCAN+rVV10", "before_relaxation": {"source": "a calculated one from the Alexandria database", "space_group": "P2_1/m", "cell": {"a": 5.912, "b": 3.372, "c": 10.283, "beta": 98.29}, "sites": [["Ni", "2e", 0.1747, 0.25, 0.2572], ["Ta", "2e", 0.4927, 0.25, 0.8128], ["S", "2e", 0.2804, 0.25, 0.0509], ["S", "2e", 0.6744, 0.25, 0.6251], ["S", "2e", 0.7979, 0.25, 0.2568]]}}, "notes_on_the_results": {"notes": ["Through its 4 S, Ni shares edges with 2 Ta, and corners with 2 Ni (Ni–S–Ni 102°) and 3 Ta. Through its 6 S, Ta shares edges with 2 Ni and 4 Ta, and corners with 3 Ni.", "The strongest bonds, judged by their lengths, form layers, and the shortest contact between those is S–S at 3.26 Å.", "No lower state came from starting with parallel or opposed spins."]}, "run_times": {"relaxation_and_ground_state": ["The learned potential PET-OMat, first guess at the structure, which DFT may not use (10 atoms): 13 s on 4 vCPUs (AMD EPYC).", "r²SCAN+rVV10 single point, 4 runs (10 atoms): from 10 s (180 k-points, light settings) to 18 s (48 k-points, spin-polarised) on 4 vCPUs, summing to 51 s.", "r²SCAN+rVV10 single point, 8 runs (spin-polarised, light settings): from 7 s (10 atoms, 180 k-points) to 60 s (20 atoms, 90 k-points) on 16 vCPUs, summing to 2.4 min.", "r²SCAN+rVV10 relaxation, 4 runs (10 atoms): from 8 s (210 k-points, 2 steps) to 40 s (210 k-points, spin-polarised, 10 steps) on 16 vCPUs, summing to 88 s.", "r²SCAN+rVV10 single point with band energies (10 atoms, 252 k-points, bands at 327 k-points): 13 s on 16 vCPUs (AMD EPYC).", "r²SCAN+rVV10 single point with density of states (10 atoms, 120 k-points, 960-point k-mesh for the density of states): 8 s on 16 vCPUs (AMD EPYC).", "r²SCAN+rVV10+SOC single point with density of states (10 atoms, 120 k-points, 960-point k-mesh for the density of states): 34 s on 16 vCPUs (AMD EPYC).", "Together these used 81 vCPU-minutes."]}}